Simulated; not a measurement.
{"formula": "NiP4O11", "space_group": "P-1", "property": "Bader charges", "method": {"name": "r²SCAN+U (U = 2.4 eV on Ni), with Bader's analysis of the density", "program": "our DFT code", "known_error": "In our tests on over 100 crystals, our DFT code's and VASP's mean charges of an element differed by 0.01 e in the median, and by about 0.3 e at most, in perchlorates, where our DFT code's match a calculation with all the electrons."}, "notes": ["Sites are numbered by element in the order of the structure's list, and are given only where an element's atoms differ by 0.05 e or more.", "A Bader charge is not an oxidation state: in a salt it's usually smaller, and in an alloy it also counts how the atoms share the space.", "Our own script averages the atoms' charges, and gives any maximum of the density on a bond between two like atoms of a non-metal or metalloid to those atoms.", "The remaining notes are on the crystal's structure and ground state.", "A real form can lie above another if it is made at high pressure or temperature. DFT can also misrank two forms, as r²SCAN puts rutile above anatase, and hcp Co above bcc.", "In our tests on oxides of divalent Mn or Ni, the gap in r²SCAN with a U was mostly too narrow, by up to 1.8 eV.", "r²SCAN+U can choose the wrong magnetic order, or give one to a crystal that really has none."], "caution": "The crystal's structure or ground state is in some doubt; see the notes after the results.", "structure": {"cell": {"a": 9.082, "b": 9.118, "c": 10.604, "alpha": 108.9, "beta": 108.04, "gamma": 91.09}, "sites": [["Ni", "2i", 0.2296, 0.2716, 0.0037], ["Ni", "2i", 0.256, 0.7823, 0.5182], ["P", "2i", 0.0902, 0.9011, 0.257], ["P", "2i", 0.0919, 0.2272, 0.4136], ["P", "2i", 0.0915, 0.4502, 0.2548], ["P", "2i", 0.2399, 0.5725, 0.8892], ["P", "2i", 0.2618, 0.917, 0.0553], ["P", "2i", 0.4139, 0.1088, 0.786], ["P", "2i", 0.435, 0.2498, 0.573], ["P", "2i", 0.442, 0.5915, 0.7268], ["O", "2i", 0.031, 0.7597, 0.5238], ["O", "2i", 0.0607, 0.2008, 0.8103], ["O", "2i", 0.0685, 0.0839, 0.2754], ["O", "2i", 0.0817, 0.3352, 0.1159], ["O", "2i", 0.0878, 0.5203, 0.7557], ["O", "2i", 0.1316, 0.3692, 0.3745], ["O", "2i", 0.1779, 0.8617, 0.1416], ["O", "2i", 0.1953, 0.6, 0.3236], ["O", "2i", 0.1955, 0.0353, 0.9974], ["O", "2i", 0.2023, 0.9099, 0.3945], ["O", "2i", 0.2451, 0.5102, 0.0012], ["O", "2i", 0.2509, 0.2237, 0.5286], ["O", "2i", 0.2617, 0.7584, 0.9354], ["O", "2i", 0.2898, 0.9808, 0.6873], ["O", "2i", 0.313, 0.6476, 0.6381], ["O", "2i", 0.3723, 0.5245, 0.8248], ["O", "2i", 0.3907, 0.2337, 0.9053], ["O", "2i", 0.4059, 0.312, 0.1877], ["O", "2i", 0.436, 0.9707, 0.1513], ["O", "2i", 0.479, 0.4301, 0.6293], ["O", "2i", 0.4886, 0.1955, 0.7029], ["O", "2i", 0.4976, 0.8236, 0.5375]], "relaxed_in": "r²SCAN+U (U = 2.4 eV on Ni)", "starting_structure": "a measured one from the Crystallography Open Database"}, "values": {"mean_charges_e": {"Ni": 1.5, "P": 3.89, "O": -1.55}, "charges_of_unlike_sites_e": {"O1": -1.5, "O2": -1.5, "O3": -1.59, "O4": -1.51, "O5": -1.59, "O6": -1.61, "O7": -1.61, "O8": -1.51, "O9": -1.5, "O10": -1.51, "O11": -1.5, "O12": -1.61, "O13": -1.61, "O14": -1.5, "O15": -1.52, "O16": -1.59, "O17": -1.51, "O18": -1.51, "O19": -1.6, "O20": -1.61, "O21": -1.6, "O22": -1.5}, "mean_basin_volumes_Å3": {"Ni": 8.9, "P": 2.9, "O": 15.9}}, "ground_state": {"method": "r²SCAN+U", "program": "our DFT code", "energy_above_hull_meV_per_atom": 6, "magnetic_order": "ferromagnetic", "kind_of_order_is_decided_in_this_method": false}, "notes_on_the_results": {"notes": ["The remaining notes are on the crystal's structure and ground state.", "The crystal lies 6 meV per atom above another structure of this formula, a measured one (COD 2003539) in space group P2_1/c.", "The magnetic order is undecided, since the lowest states are too close to rank with confidence."]}, "run_times": {"this_property": ["Our DFT code, r²SCAN+U single point with Bader charges (64 atoms, 4×4×4 k-mesh, spin-polarised): 9.2 min on 16 vCPUs (AMD EPYC)."]}}